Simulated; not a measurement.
{"formula": "Tl2Cu2PuS4", "space_group": "C2/m", "property": "effective masses", "method": {"name": "r²SCAN without spin–orbit coupling or phonons, as the bare bands' conductivity masses, averaged over each edge's carriers at 300 K", "program": "The DFT code and BoltzTraP2 26.3.1", "known_error": "We have no test on magnets or on bands as narrow as its electrons', whose masses depend strongly on the functional, and whose real carriers often hop as small polarons."}, "notes": ["A carrier's mass is the harmonic mean over directions.", "The distance to the next band is the least at one k-point, among the states within 0.1 eV of the edge.", "The masses are averaged over magnetic domains.", "The moments are held in their order, which a real crystal may have lost at 300 K. Another order, even of nearly the same energy, can halve or double a heavy mass.", "In reality an actinide's 5f bands are much changed by spin–orbit coupling and by correlation, which are left out, so the figures for any edge that is made of them are only a rough guide.", "The remaining notes are on the crystal's structure and ground state.", "A partly filled 5f shell has several states in r²SCAN, and a calculation can end in one that is up to 0.1 eV per atom above the lowest, with another gap and another ranking of the magnetic orders.", "r²SCAN puts the filled 5f levels of plutonium too high and the empty ones too low, so the real gap may be much wider than r²SCAN's.", "With spin–orbit coupling a gap in r²SCAN is usually too narrow, so it needn't be nearer the real one than the gap without.", "r²SCAN can choose the wrong magnetic order, or give one to a crystal that really has none."], "caution": "Some of these results are doubtful; see the notes after them.", "structure": {"cell": {"a": 14.315, "b": 3.941, "c": 7.648, "beta": 109.36}, "sites": [["Tl", "4i", 0.139, 0, 0.5701], ["Cu", "4i", 0.318, 0, 0.0149], ["Pu", "2a", 0, 0, 0], ["S", "4i", 0.1987, 0, 0.1672], ["S", "4i", 0.476, 0, 0.227]], "relaxed_in": "r²SCAN", "starting_structure": "a calculated one from the Alexandria database"}, "values": {"electron_mass_mₑ": 5.3, "electron_masses_by_direction_mₑ": {"at 9° from the normal to the bc plane": 2.6, "along b": 10, "at 9° from c": 11}, "electron_density_of_states_mass_mₑ": 8.3, "effective_density_of_conduction_states_at_300_K_per_cm3": 6e+20, "distance_to_the_next_conduction_band_of_its_spin_eV": 0.05, "hole_mass_mₑ": 2.0, "hole_masses_by_direction_mₑ": {"along b": 0.82, "at 7° from a": 5.3, "at 7° from the normal to the ab plane": 16}, "hole_density_of_states_mass_mₑ": 4.4, "effective_density_of_valence_states_at_300_K_per_cm3": 2.4e+20, "distance_to_the_next_valence_band_of_its_spin_eV": 0.0}, "ground_state": {"method": "r²SCAN", "program": "dft", "energy_above_hull_meV_per_atom": 0, "magnetic_order": "antiferromagnetic"}, "notes_on_the_results": {"notes": ["The gap of these bands, 0.40 eV, is well under HSE06's, 1.02, so their edges may be other states than the real ones, or have other shapes.", "The magnetic cell is twice as large as the crystal's primitive cell. That folds the bands, so the next band can be the same one, brought from another wavevector.", "The remaining notes are on the crystal's structure and ground state.", "The ground state's moments on plutonium are the spins alone, without the orbital moments that spin–orbit coupling brings. The real moments on plutonium, and their order, may be quite different, or they may vanish."]}, "run_times": {"this_property": ["r²SCAN single point with band energies, 5 runs (18 atoms, 96 k-points, spin-polarised): from 1.7 min to 4.0 min (both of those: bands at 320 k-points) on 16 vCPUs, summing to 15 min.", "BoltzTraP2, band interpolation and Boltzmann transport (18 atoms, 14 bands, 600 irreducible k-points): 10 s on 4 vCPUs (AMD EPYC).", "Together these used 3.9 vCPU-hours."]}}